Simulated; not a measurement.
{"formula": "AlZr4N2S", "space_group": "P-6m2", "property": "optical response and colour of a metal", "method": {"name": "r²SCAN", "program": "dft", "known_error": "In our tests on 21 metals, its reflectance near 633 nm missed the measured one by 4 percentage points in the median, but by 19 to 28 in copper, TiN and AuAl₂, and in an earlier test by 38 in VN."}, "notes": ["The spectrum is that of independent particles, without local fields or spin–orbit coupling. The free electrons' damping isn't calculated, but taken as 0.1 eV. The transitions between bands are smeared by 0.1 eV, and their lifetimes, which would smooth peaks and dips, are left out.", "A reflectance is a flat surface's at normal incidence, and the colour is that of its mirror reflection in daylight. They and ε are means over polarisations. The film is free-standing and has that mean ε, and the sunlight is AM1.5G. The sphere is far smaller than the wavelength, and a value for a range is a mean over photon energy.", "The lowest plasmon is taken as the first energy at which ε₁ rises through zero with an ε₂ under 2, or under 5 if that zero is sharp. The strongest peak of energy loss can lie far higher. Over 8 eV ε₁ often grazes zero, so the plasmon can be many eV wide, and another zero could have counted. Its energy hasn't been tested against measurement."], "structure": {"cell": {"a": 3.313, "c": 13.204}, "sites": [["Al", "1a", 0, 0, 0], ["Zr", "2g", 0, 0, 0.3615], ["Zr", "2h", "1/3", "2/3", 0.1741], ["N", "2i", "2/3", "1/3", 0.266], ["S", "1d", "1/3", "2/3", 0.5]], "relaxed_in": "r²SCAN", "starting_structure": "a calculated one from the Open Quantum Materials Database"}, "values": {"unscreened_plasma_energy_of_free_electrons_eV": 3.95, "least_unscreened_plasma_energy_over_polarisations_eV": 2.51, "polarisation_of_plasmon_and_onset": "across c", "lowest_plasmon_eV": 16.1, "interband_onset_eV": null, "reflectance_percent": {"450 nm": 52, "550 nm": 54, "633 nm": 52, "650 nm": 53}, "permittivity_at_633_nm": {"ε1": 0.77, "ε2": 18}, "interband_ε2": {"0.5 eV": 49, "0.75 eV": 42, "1 eV": 36, "1.25 eV": 24, "1.5 eV": 22, "2 eV": 18, "3 eV": 13, "5 eV": 5.7}, "colour_CIELAB": {"L*": 78, "a*": -2, "b*": 1, "C*": 2}, "sunlight_absorbed_by_an_opaque_piece_percent": 42, "daylight_through_a_10_nm_film_percent": 24, "width_of_hyperbolic_range_eV": 0.0, "absorption_of_a_small_sphere_in_water_um2_per_um3": {"400 to 700 nm": 16, "700 to 1350 nm": 5.9}, "mean_interband_ε2_from_800_to_2500_nm": 34}, "ground_state": {"method": "r²SCAN", "program": "dft", "energy_above_hull_meV_per_atom": 81, "magnetic_order": "none"}, "notes_on_the_results": {"notes": ["The free electrons' plasma energy is 3.95 eV (4.5 across c and 2.5 along c). The plasmon is given for light polarised across c, where the crystal conducts best. That polarisation's ε₁ first rises through zero at 4.17 eV, but with an ε₂ of 5.3 that is too damped to count as a plasmon. The lowest zero that is sharp, or has little loss, is the plasmon at 16.10 eV.", "Up to 8 eV, the mean ε₂ of the transitions between bands has a local peak of 8.0 at 5.9 eV. For light polarised across c, the ε₂ of the transitions between bands is already over 1 at 0.3 eV, the lowest energy that is looked at, so no onset is given. A clear window, in which it stays under 1 just above the plasmon, is looked for only where the plasmon lies under 5 eV.", "At 633 nm, by axis, ε is −1.8 + 19i across c and 5.8 + 18i along c. Depending on the polarisation, it reflects 54% across c and 48% along c, a contrast of 7 points by the unrounded values.", "Between 0.5 and 5 eV, a small sphere of it in water absorbs with its most prominent peak at 4.04 eV, where its cross-section for each volume is 64 μm² per μm³ and ε is −1.0 + 5.6i for the polarisation that absorbs most. The sphere's plasmon needs ε₁ near −3.5 and a small ε₂.", "From 1.36 eV to 2.55 eV, ε₁ is negative for one polarisation and positive for another, and that is the widest of several such stretches. But to count as hyperbolic it has to be larger in size than ε₂ in both, and no such range is 0.05 eV wide. Within that stretch it comes nearest at 2.27 eV, where ε is −3.2 + 17i across c and 3.9 + 21i along c."]}, "run_times": {"this_property": ["r²SCAN single point with independent-particle optics (8 atoms, 676 k-points, 94 bands, k·p interpolation between the k-points): 53 s on 4 vCPUs (AMD EPYC)."]}}